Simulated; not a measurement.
{"formula": "TlYSn2Br8", "space_group": "P2/m", "property": "relaxed structure and formation energy", "method": {"name": "r²SCAN+rVV10", "program": "our DFT code"}, "notes": ["A learned potential took the relaxation's first steps, and DFT finished it. No distortion of lower symmetry was looked for, except any that an order of spins or orbitals brings, so the crystal may be unstable against one.", "The values with spin–orbit coupling rest on a further run, with no atom moved. All the others leave it out. In our tests on six compounds, our DFT code and VASP differed by 0.01 eV per atom on average in the coupling's effect on the formation energy.", "The hull is built from a list of measured and predicted phases of these elements, in the same method. Most of those were relaxed by a learned potential and then loosely by DFT, which in a few left the potential's cell as it was.", "In our tests the cohesive energies of 22 transition metals missed by 0.4 eV per atom on average, and a compound carries its elements' errors in proportion.", "Without spin–orbit coupling, which lowers free atoms of Tl, Pb, Bi and Po, the cohesive energy is too high.", "A label such as Br1 counts that element's sites, in the structure's order.", "Our list of phases has no other structure of this formula, so none was compared.", "The gap of a halide in r²SCAN+rVV10 is typically 25 to 35% too narrow, by our tests."], "values": {"formation_energy_eV_per_atom": -1.231, "energy_above_hull_meV_per_atom": 69, "cohesive_energy_eV_per_atom": 3.35, "band_gap_eV": 2.61, "gap_is_direct": false, "least_direct_gap_eV": 2.74, "density_g_per_cm3": 4.6, "volume_Å3_per_atom": 35.22, "magnetic_order": "none", "formation_energy_with_spin_orbit_eV_per_atom": -1.21, "band_gap_with_spin_orbit_eV": 2.53, "least_direct_gap_with_spin_orbit_eV": 2.66, "dimensions_of_bonding": 3, "is_polar": false, "nearest_neighbours_Å": {"Y–Br": 2.8, "Sn–Br": 2.88, "Tl–Br": 3.19}, "neighbours": {"Tl": "6 Br (4 at 3.19 and 2 at 3.22 Å) [TlBr₆ octahedron, angles 77 to 103°]", "Y": "6 Br (4 at 2.80 and 2 at 2.81 Å) [YBr₆ octahedron]", "Sn": "6 Br (2 at 2.88, 2 at 2.97 and 2 at 3.15 Å) [SnBr₆ octahedron, angles 79 to 97°]", "Br1": "2 Sn at 2.88 Å (101° apart) and 1 Tl at 3.22 Å", "Br2": "1 Y at 2.81 Å and 2 Sn at 3.15 Å", "Br3": "1 Y at 2.80 Å, 1 Sn at 2.97 Å and 1 Tl at 3.19 Å"}, "lowest_mixture_of_other_formulas": [{"formula": "TlSn2Br5", "space_group": "I4/mcm", "share_of_atoms": 0.667, "formation_energy_eV_per_atom": -0.884, "structure_is_from": "the Materials Project"}, {"formula": "YBr3", "space_group": "C2/m", "share_of_atoms": 0.333, "formation_energy_eV_per_atom": -2.13, "structure_is_from": "the Materials Project"}], "energy_above_that_mixture_meV_per_atom": 69}, "structure": {"cell": {"a": 6.704, "b": 8.906, "c": 7.079, "beta": 91.08}, "sites": [["Tl", "1a", 0, 0, 0], ["Y", "1b", 0, 0.5, 0], ["Sn", "2l", 0.5, 0.2489, 0.5], ["Br", "2m", 0.2618, 0, 0.6228], ["Br", "2n", 0.2256, 0.5, 0.6691], ["Br", "4o", 0.2559, 0.2797, 0.1473]], "relaxed_in": "r²SCAN+rVV10", "before_relaxation": {"source": "a calculated one from the Alexandria database", "space_group": "P2/m", "cell": {"a": 6.849, "b": 9.091, "c": 7.24, "beta": 91.19}, "sites": [["Tl", "1a", 0, 0, 0], ["Y", "1b", 0, 0.5, 0], ["Sn", "2l", 0.5, 0.2488, 0.5], ["Br", "2m", 0.2738, 0, 0.6316], ["Br", "2n", 0.2374, 0.5, 0.6816], ["Br", "4o", 0.2431, 0.2811, 0.1578]]}}, "notes_on_the_results": {"notes": ["Through its 6 Br, Tl shares edges with 2 Y, and corners with 8 Sn. Through its 6 Br, Y shares edges with 2 Tl, and corners with 8 Sn. Through its 6 Br, Sn shares edges with 2 Sn, and corners with 4 Tl and 4 Y.", "The formation energy is relative to hcp Tl, hcp Y (ferromagnetic in r²SCAN+rVV10, unlike the real metal; the moments lower that metal by about 40 meV per Y atom), grey Sn and solid Br₂.", "No moments survive from a start with parallel spins.", "The band gap is indirect, from the zone-boundary point k = (0, 0.5, 0) to the zone-boundary point k = (0.5, 0, 0). The least direct gap lies at the zone-boundary point k = (0.5, 0, 0). Here k is in the reciprocal axes of the conventional cell."], "on_the_method": {"known_error": "On compounds with a large volume per atom in our tests, it missed measured formation enthalpies by 0.06 eV per atom and volumes by 1.7% on average. Its competing phases and elements may have used any of our builds. Put on one zero, their energies agreed within 0.13 meV per atom in nine of ten, but about one magnetic run in fifty ended in another state."}}, "run_times": {"relaxation_and_ground_state": ["The learned potential PET-MAD, first guess at the structure, which DFT may not use (12 atoms): 15 s on 4 vCPUs (AMD EPYC).", "Our DFT code, r²SCAN+rVV10 single point, 2 runs (12 atoms): 15 s (16 k-points) and 25 s (24 k-points, spin-polarised) on 4 vCPUs (Intel Xeon).", "Our DFT code, r²SCAN+rVV10 relaxation, 2 runs (12 atoms): 6 s (96 k-points, 2 steps) and 16 s (24 k-points, 7 steps) on 16 vCPUs.", "Our DFT code, r²SCAN+rVV10 single point with band energies, 2 runs (12 atoms, 24 k-points): 8 s (bands at 39 k-points) and 14 s (bands at 71 k-points) on 16 vCPUs (Intel Xeon).", "Our DFT code, r²SCAN+rVV10+SOC single point with band energies (12 atoms, 16 k-points, bands at 13 k-points): 18 s on 16 vCPUs (Intel Xeon).", "Together these used 20 vCPU-minutes."]}}